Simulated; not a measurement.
{"formula": "Mn3CP", "space_group": "Cmcm", "property": "orbital make-up of the electronic states", "method": {"name": "r²SCAN, with Löwdin's projections of the states", "program": "our DFT code", "known_error": "In our tests on 61 crystals, our DFT code and VASP agreed within 0.05 eV on a centre and 1 point on a share nine times in ten, but another choice of orbitals often changes a share by 10 to 60% of itself, and typically moves a centre by 0.1 eV, or by 0.3 for an early metal's d and 0.7 for a metal's p."}, "notes": ["Our DFT code projects the states on free atoms' orbitals, made orthogonal by Löwdin's method, and our own script averages over energy, so counts and shares are approximate.", "A shell's centre is the mean energy of the middle 80% of its filled states, over all its element's atoms, and its marks are the means around their 10% and 90% points. Its count includes its share of the bonds, so a formally empty shell has one too.", "Energies are from the Fermi level, and states are counted down to −12 eV, or −17 for C 2p and P 3p. A shell may have gaps between its marks, so its centre is a mean and needn't be a level. Weight in a distant band can pull a mark far out, and the centre too.", "Densities of states are of both spins, and are converged to about 5%, except beside narrow peaks and in dips. Those at the Fermi level are averaged over about 0.1 eV, so beside a steep edge they take in its tail.", "The rest of the states lies in shells that aren't named, such as most elements' outer s, or in no orbital, as between the atoms. Most metals' empty p shells aren't projected on, so their neighbours' counts and shares take in part of that weight.", "The remaining notes are on the crystal's structure and ground state.", "r²SCAN can give a metal moments that are too large, or that the real one lacks, and can choose the wrong order."], "caution": "The crystal's structure or ground state is in some doubt; see the notes after the results.", "values": {"filled_shells": {"Mn 3d": {"electrons_per_atom": 5.7, "centre_eV": -2.81, "lower_mark_eV": -5.5, "upper_mark_eV": -0.7}, "C 2p": {"electrons_per_atom": 3.5, "centre_eV": -4.84, "lower_mark_eV": -6.9, "upper_mark_eV": -1.8}, "P 3p": {"electrons_per_atom": 3.9, "centre_eV": -5.13, "lower_mark_eV": -7.3, "upper_mark_eV": -2.0}}, "states_at_the_fermi_level_per_eV_per_atom": 0.42, "mean_states_per_eV_per_atom_in_ranges_from_the_fermi_level": {"−1.5 to 0 eV": 0.6, "−0.3 to 0 eV": 0.53, "0 to 0.3 eV": 0.36, "0 to 1.5 eV": 0.54}, "shares_at_the_fermi_level_percent": {"Mn 3d": 85, "P 3p": 5, "C 2p": 3, "the rest": 7}, "states_at_the_fermi_level_per_eV_per_atom_of_its_element": {"Mn 3d": 0.59, "C 2p": 0.066, "P 3p": 0.1}}, "structure": {"cell": {"a": 3.062, "b": 9.902, "c": 7.249}, "sites": [["Mn", "4c", 0, 0.0635, 0.25], ["Mn", "8f", 0, 0.3696, 0.0574], ["C", "4a", 0, 0, 0], ["P", "4c", 0, 0.7409, 0.25]], "relaxed_in": "r²SCAN", "starting_structure": "a calculated one from the Alexandria database"}, "ground_state": {"method": "r²SCAN", "program": "our DFT code", "energy_above_hull_meV_per_atom": 48, "magnetic_order": "antiferromagnetic"}, "notes_on_the_results": {"notes": ["Within 1.5 eV of the Fermi level the density of states, per eV and atom and averaged over about 0.1 eV, is highest (1.09) at the lower end of that range. Within 1.5 eV of the Fermi level it is lowest (0.17) at +0.60 eV.", "The remaining notes are on the crystal's structure and ground state.", "Against the structure on which the magnetic orders were first compared, the lowest one's relaxation strains the crystal by up to 1.4% and shifts atoms by up to 0.06 Å."]}, "run_times": {"this_property": ["Our DFT code, r²SCAN single point with density of states (10 atoms, 720 k-points, 4,356-point k-mesh for the density of states, spin-polarised): 2.1 min on 16 vCPUs (AMD EPYC)."]}}